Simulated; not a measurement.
{"series": "Binding of CH₂N₅⁻, to give Pd(II) with n × 5-aminotetrazolate, at a net charge of +2 − n", "what_changes": "the number of ligands, n", "about": "These values are gathered from the members' own records, and the series may have further members that aren't given here. A pair of members is compared in the methods that have both. The methods disagree on it if two put it in opposite orders, each by more than any stated margin, and it's otherwise too close to tell if one is within that margin. Signs are counted likewise. A percentage is null where the mean size is within the margin. Agreement between methods doesn't show that they're right.", "quantities": [{"quantity": "log₁₀ K of binding, with 12 outer waters", "methods_and_checks": ["Single points in def2-TZVPD and SMD water, with any CCSD(T) in a local approximation (DLPNO) and near its basis limit, on B3LYP-D4's structures and vibrations of the lowest forms that a learned potential proposed, at 25 °C. Any CCSD(T) has ωB97M-V's outer waters. All methods share their arrangements, which scatter by about 6 kJ/mol a solute, so small differences between members may be chance. Against 553 binding constants that were measured, or follow from measured constants, ωB97M-V's values with 12 outer waters were 2.5 powers of ten off on average (50% of their mean size), with a mean error of +1.8. The other methods' average misses were: PBE0-D3(BJ) 3.3, r²SCAN-D4 2.9, CCSD(T) 2.5 (on 131). Between like-charged cases that differ only in the ion or the ligand, the 2741 changes were off by 67% of their measured mean size, and 92% of the 1754 of a power of ten or more had the right sign. Within one oxidation state, the 2708 changes were off by 67% of their measured mean size, and 92% of the 1736 of a power of ten or more had the right sign. The check of ωB97M-V, whose marks were 2 powers of ten, 50% and 85%, was missed."], "members": [{"member": "n = 1", "note": "[Pd(H₂O)₄]²⁺ + CH₂N₅⁻ ⇌ [Pd(CH₃N₅)(OH)(H₂O)₂]⁺ + H₂O. Its record lists a doubt.", "ωB97M-V": 8.6, "PBE0-D3(BJ)": 9.7, "r²SCAN-D4": 10.2, "CCSD(T)": 9.3}, {"member": "n = 2", "note": "[Pd(CH₃N₅)(OH)(H₂O)₂]⁺ + CH₂N₅⁻ ⇌ [Pd(CH₂N₅)(CH₃N₅)(OH)(H₂O)] + H₂O.", "ωB97M-V": 8.3, "PBE0-D3(BJ)": 8.3, "r²SCAN-D4": 9.4, "CCSD(T)": 9.0}], "agreement": {"margin": 0.5, "all methods": {"on_each_member's_sign": {"agree": 2, "disagree": 0}, "on_each_pair's_order": {"agree": 0, "disagree": 0, "too_close_to_tell": 1}}, "PBE0-D3(BJ) against ωB97M-V": {"on_each_member's_sign": {"agree": 2, "disagree": 0}, "on_each_pair's_order": {"agree": 0, "disagree": 0, "too_close_to_tell": 1}, "mean_difference": 0.55, "mean_absolute_difference_as_percent_of_the_mean_size": 6.5, "mean_absolute_difference_in_changes_between_members_as_percent_of_their_mean_size": null}, "r²SCAN-D4 against ωB97M-V": {"on_each_member's_sign": {"agree": 2, "disagree": 0}, "on_each_pair's_order": {"agree": 0, "disagree": 0, "too_close_to_tell": 1}, "mean_difference": 1.35, "mean_absolute_difference_as_percent_of_the_mean_size": 16.0, "mean_absolute_difference_in_changes_between_members_as_percent_of_their_mean_size": null}, "CCSD(T) against ωB97M-V": {"on_each_member's_sign": {"agree": 2, "disagree": 0}, "on_each_pair's_order": {"agree": 0, "disagree": 0, "too_close_to_tell": 1}, "mean_difference": 0.7, "mean_absolute_difference_as_percent_of_the_mean_size": 8.3, "mean_absolute_difference_in_changes_between_members_as_percent_of_their_mean_size": null}}}, {"quantity": "log₁₀ K of binding, with no outer waters", "methods_and_checks": ["Single points in def2-TZVPD and SMD water, with any CCSD(T) in a local approximation (DLPNO) and near its basis limit, on B3LYP-D4's structures and vibrations of the lowest forms that a learned potential proposed, at 25 °C. Each species' form was chosen by ωB97M-V, allowing for outer waters, and so needn't be its lowest without them, or in another method. Against 553 binding constants that were measured, or follow from measured constants, ωB97M-V's values with no outer waters were 9.3 powers of ten off on average (185% of their mean size), with a mean error of +9.3. The other methods' average misses were: PBE0-D3(BJ) 10.0, r²SCAN-D4 10.1, LC-ωPBE-D3(BJ) 10.4, CCSD(T) 9.1 (on 188). Between like-charged cases that differ only in the ion or the ligand, the 2741 changes were off by 121% of their measured mean size, and 93% of the 1754 of a power of ten or more had the right sign. Within one oxidation state, the 2708 changes were off by 120% of their measured mean size, and 93% of the 1736 of a power of ten or more had the right sign. The check of ωB97M-V, whose marks were 2 powers of ten, 50% and 85%, was missed."], "members": [{"member": "n = 1", "note": "[Pd(H₂O)₄]²⁺ + CH₂N₅⁻ ⇌ [Pd(CH₃N₅)(OH)(H₂O)₂]⁺ + H₂O. Its record lists a doubt.", "ωB97M-V": 17.9, "PBE0-D3(BJ)": 21.2, "r²SCAN-D4": 21.9, "LC-ωPBE-D3(BJ)": 20.3, "CCSD(T)": 18.5}, {"member": "n = 2", "note": "[Pd(CH₃N₅)(OH)(H₂O)₂]⁺ + CH₂N₅⁻ ⇌ [Pd(CH₂N₅)(CH₃N₅)(OH)(H₂O)] + H₂O.", "ωB97M-V": 11.6, "PBE0-D3(BJ)": 13.0, "r²SCAN-D4": 13.4, "LC-ωPBE-D3(BJ)": 12.8, "CCSD(T)": 12.2}], "agreement": {"margin": 0.5, "all methods": {"on_each_member's_sign": {"agree": 2, "disagree": 0}, "on_each_pair's_order": {"agree": 1, "disagree": 0}}, "PBE0-D3(BJ) against ωB97M-V": {"on_each_member's_sign": {"agree": 2, "disagree": 0}, "on_each_pair's_order": {"agree": 1, "disagree": 0}, "mean_difference": 2.35, "mean_absolute_difference_as_percent_of_the_mean_size": 15.9, "mean_absolute_difference_in_changes_between_members_as_percent_of_their_mean_size": 30.2}, "r²SCAN-D4 against ωB97M-V": {"on_each_member's_sign": {"agree": 2, "disagree": 0}, "on_each_pair's_order": {"agree": 1, "disagree": 0}, "mean_difference": 2.9, "mean_absolute_difference_as_percent_of_the_mean_size": 19.7, "mean_absolute_difference_in_changes_between_members_as_percent_of_their_mean_size": 34.9}, "LC-ωPBE-D3(BJ) against ωB97M-V": {"on_each_member's_sign": {"agree": 2, "disagree": 0}, "on_each_pair's_order": {"agree": 1, "disagree": 0}, "mean_difference": 1.8, "mean_absolute_difference_as_percent_of_the_mean_size": 12.2, "mean_absolute_difference_in_changes_between_members_as_percent_of_their_mean_size": 19.0}, "CCSD(T) against ωB97M-V": {"on_each_member's_sign": {"agree": 2, "disagree": 0}, "on_each_pair's_order": {"agree": 1, "disagree": 0}, "mean_difference": 0.6, "mean_absolute_difference_as_percent_of_the_mean_size": 4.1, "mean_absolute_difference_in_changes_between_members_as_percent_of_their_mean_size": 0.0}}}, {"quantity": "the product's shortest bond from the centre to that ligand, in Å", "methods_and_checks": ["B3LYP-D4 in C-PCM water, with no outer waters. Each species' form was chosen by ωB97M-V, allowing for outer waters, and so needn't be its lowest without them, or in another method."], "members": [{"member": "n = 1", "note": "In [Pd(CH₃N₅)(OH)(H₂O)₂]⁺.", "B3LYP-D4": 2.003}, {"member": "n = 2", "note": "In [Pd(CH₂N₅)(CH₃N₅)(OH)(H₂O)].", "B3LYP-D4": 2.0}]}]}